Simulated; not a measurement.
{"formula": "Ag2CdSiTe4", "space_group": "I-42m", "property": "lattice thermal conductivity", "of": {"temperature_K": 600}, "method": {"name": "the phonons' Boltzmann equation with three-phonon, four-phonon and isotope scattering, and wave-like tunnelling between branches, on forces from r²SCAN+rVV10", "program": "The DFT code, phono3py 4.13 and FourPhonon 1.3, with our own scripts for the force constants", "known_error": "In our tests near 300 K, some in PBEsol, crystals that were too anharmonic for this method or had imaginary modes came out at 0.3 to 4 times the measured value."}, "notes": ["The crystal is taken as perfectly ordered, and any mixing of its elements on one kind of site, as in a solid solution, would usually lower the conductivity, and greatly if their masses differ widely.", "Wavevectors q are in the reciprocal axes of the conventional cell.", "The values leave out spin–orbit coupling.", "The remaining notes are on the crystal's structure and ground state.", "r²SCAN+rVV10 puts Cu's and Ag's filled d levels too high, so such a compound's gap is typically 0.6 to 1.1 eV too narrow, and can close.", "With spin–orbit coupling a gap in r²SCAN+rVV10 is usually too narrow, so it needn't be nearer the real one than the gap without."], "caution": "Some of these results are doubtful; see the notes after them.", "structure": {"cell": {"a": 6.269, "c": 12.613}, "sites": [["Ag", "4d", 0, 0.5, 0.25], ["Cd", "2a", 0, 0, 0], ["Si", "2b", 0, 0, 0.5], ["Te", "8i", 0.2276, 0.2276, 0.3785]], "relaxed_in": "r²SCAN+rVV10", "starting_structure": "a calculated one, made by putting other elements into a structure from the Materials Project or the Crystallography Open Database and relaxing it with the learned potential PET-OMat"}, "values": {"conductivity_W_per_m_K": null}, "ground_state": {"method": "r²SCAN+rVV10", "program": "dft", "energy_above_hull_meV_per_atom": 13, "magnetic_order": "none"}, "notes_on_the_results": {"notes": ["The conductivity isn't settled, since in displacements as large as thermal motion's at 600 K the cubic forces are 32.3% of the harmonic ones, and we trust force constants of the lattice at rest only up to 30%. The fitted force constants give no imaginary phonon.", "Its phonons' widths are on average 13.2% of their frequencies, where we trust this perturbation theory only up to 8%. Without four-phonon scattering, whose calculated rates are unsure once they are so high, the mean width would be 8.1%. The solution itself came to 0.39 W/(m K), as a mean over directions. That and the figures below may be far off, and count as no values. In our tests, crystals that were too anharmonic mostly came out at 0.4 to 0.9 times their measured conductivities, but CuI at 4 times. The force constants were fitted to the forces in 140 randomly displaced supercells, with Born charges found by perturbation theory with r²SCAN.", "By direction, the solution came to 0.42 W/(m K) in the plane of a and b, and 0.34 along c.", "The heat capacity is 1.32 MJ/(m³ K). In displacements as large as classical thermal motion's, the cubic forces are 32% of the harmonic ones. The strongest bonds set that figure, which says little of a loosely held atom. Over all the modes, most of which carry little heat, the phonons' widths are on average 13.2% of their frequencies, and would be 8.1% without four-phonon scattering. Four-phonon collisions make 44% of the scattering of those that carry the heat.", "Half of the heat is carried by phonons below 23 cm⁻¹, and nine tenths below 86, in a spectrum that reaches 358 and whose widest gap runs from 158 to 323. Half is carried by free paths of over 4.6 nm, in modes that hold 1.0% of the heat capacity. Half is carried by phonons that are faster than 1.4 km/s, and half by those that live longer than 3.0 ps. These medians follow whichever modes still carry the heat, so more scattering can raise them.", "By frequency, in steps of 20 cm⁻¹ from zero, the shares of the heat are 44, 22, 11, 10, 7 and 2%, with 4% above 120. By branch, counted from the lowest at each wavevector, the first 6 carry 24, 23, 10, 2, 5 and 10%, and the other 18 together 27%.", "These are the 8 modes with the largest shares of the heat on this mesh of 1,210 wavevectors, each with its number of equivalent wavevectors, its frequency, speed and lifetime, and their joint share: branch 1 at q = (1/11, 0, 0), ×4, 8 cm⁻¹, 1.8 km/s, 44 ps, 5.4%; branch 3 at q = (0, 0, 1/5), ×2, 17 cm⁻¹, 3.1 km/s, 19 ps, 4.2%; branch 1 at q = (1/11, 0, 1/5), ×8, 9 cm⁻¹, 1.1 km/s, 45 ps, 4.2%; branch 2 at q = (2/11, 1/11, 1/5), ×16, 17 cm⁻¹, 1.4 km/s, 11 ps, 2.4%; branch 2 at q = (1/11, 0, 0), ×4, 8 cm⁻¹, 1.5 km/s, 28 ps, 2.4%; branch 3 at q = (1/11, 0, 0), ×4, 16 cm⁻¹, 3.1 km/s, 5.5 ps, 2.1%; branch 2 at q = (1/11, 1/11, 1/5), ×8, 12 cm⁻¹, 1.2 km/s, 22 ps, 2.1%; branch 2 at q = (1/11, 0, 1/5), ×8, 13 cm⁻¹, 1.6 km/s, 12 ps, 2.1%. The modes nearest Γ also stand for the longer waves that the mesh misses, so their shares, and those of the lowest frequencies, depend on the mesh. The four-phonon rates are sampled at random, so the lifetime and share of a mode that is scattered mostly that way can be far off.", "It would be 71% higher without four-phonon scattering, the same with one isotope of each element, and 1% lower by relaxation times, which treat every collision as resisting the flow. Tunnelling between modes gives 36% of it, or 0.14 W/(m K), which is left out of the shares of the heat above. Tunnelling isn't calculated again for any figure in grains, with one isotope or without four-phonon scattering. Our own correction for the longest sound waves, which phono3py's mesh samples poorly, gives 8% of the conductivity. In grains of 100 nm, whose walls scatter every phonon, it is 0.35 W/(m K), or 90% as much.", "At 600 K its phonons are strongly damped. Heat then also shifts their frequencies, which is left out, and can change the value by a third or more.", "A separate calculation of its harmonic spectrum, by frozen waves, found no imaginary mode at its own wavevectors."]}, "run_times": {"this_property": ["Drawing of randomly displaced supercells: 1 s on 4 vCPUs (Intel Xeon).", "r²SCAN+rVV10 single point, 128 runs: from 8 s (24 atoms, 12 k-points) to 32 s (40 atoms, 16 k-points) on 16 vCPUs, summing to 33 min.", "r²SCAN+rVV10 single point, 16 runs (24 atoms, 9 k-points): 18 to 28 s each on 4 vCPUs (AMD EPYC), summing to 6.5 min.", "r²SCAN DFPT permittivity and Born charges with their ground state (8 atoms, 147 k-points, 147-point k-mesh for the density and further k-points of its own for the field's response): 47 s on 16 vCPUs (AMD EPYC).", "phono3py and FourPhonon, phonon Boltzmann transport with three-phonon scattering and randomly sampled four-phonon processes, after a fit of force constants to given forces (8 atoms, 1,210 three-phonon q-points): 2.7 min on 16 vCPUs (Intel Xeon).", "Together these used 10 vCPU-hours."]}}